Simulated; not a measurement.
{"formula": "Y3Au4Al7", "space_group": "C2/m", "property": "orbital make-up of the electronic states", "method": {"name": "r²SCAN, with Löwdin's projections of the states", "program": "our DFT code", "known_error": "In our tests on 61 crystals, our DFT code and VASP agreed within 0.05 eV on a centre and 1 point on a share nine times in ten, but another choice of orbitals often changes a share by 10 to 60% of itself, and typically moves a centre by 0.1 eV, or by 0.3 for an early metal's d and 0.7 for a metal's p."}, "notes": ["Our DFT code projects the states on free atoms' orbitals, made orthogonal by Löwdin's method, and our own script averages over energy, so counts and shares are approximate.", "A shell's centre is the mean energy of the middle 80% of its filled states, over all its element's atoms, and its marks are the means around their 10% and 90% points. Its count includes its share of the bonds, so a formally empty shell has one too.", "Energies are from the Fermi level, and states are counted down to −12 eV, or −17 for Y 4d and Al 3p. A shell may have gaps between its marks, so its centre is a mean and needn't be a level. Weight in a distant band can pull a mark far out, and the centre too.", "Densities of states are of both spins, and are converged to about 5%, except beside narrow peaks and in dips. Those at the Fermi level are averaged over about 0.1 eV, so beside a steep edge they take in its tail.", "The rest of the states lies in shells that aren't named, such as most elements' outer s, or in no orbital, as between the atoms. Most metals' empty p shells aren't projected on, so their neighbours' counts and shares take in part of that weight.", "The d shell of Y is wide enough to take in part of the neighbours' states, so its weight in the filled states and at the Fermi level can be too high.", "These states are calculated without spin–orbit coupling, which would split Au 5d."], "values": {"filled_shells": {"Y 4d": {"electrons_per_atom": 2.2, "centre_eV": -2.5, "lower_mark_eV": -6.8, "upper_mark_eV": -0.3}, "Au 5d": {"electrons_per_atom": 9.5, "centre_eV": -5.82, "lower_mark_eV": -6.7, "upper_mark_eV": -4.5}, "Al 3p": {"electrons_per_atom": 2.3, "centre_eV": -3.46, "lower_mark_eV": -7.5, "upper_mark_eV": -0.7}}, "states_at_the_fermi_level_per_eV_per_atom": 0.28, "mean_states_per_eV_per_atom_in_ranges_from_the_fermi_level": {"−1.5 to 0 eV": 0.44, "−0.3 to 0 eV": 0.33, "0 to 0.3 eV": 0.34, "0 to 1.5 eV": 0.33}, "shares_at_the_fermi_level_percent": {"Y 4d": 41, "Al 3p": 36, "Au 5d": 6, "the rest": 17}, "states_at_the_fermi_level_per_eV_per_atom_of_its_element": {"Y 4d": 0.53, "Au 5d": 0.061, "Al 3p": 0.2}}, "structure": {"cell": {"a": 15.971, "b": 4.275, "c": 9.713, "beta": 126.58}, "sites": [["Y", "2a", 0, 0, 0], ["Y", "4i", 0.3113, 0, 0.3126], ["Au", "4i", 0.1257, 0, 0.8484], ["Au", "4i", 0.3448, 0, 0.7253], ["Al", "2c", 0, 0, 0.5], ["Al", "4i", 0.153, 0, 0.4243], ["Al", "4i", 0.3242, 0, 0.9689], ["Al", "4i", 0.4972, 0, 0.7051]], "relaxed_in": "r²SCAN", "starting_structure": "a calculated one from the Alexandria database"}, "ground_state": {"method": "r²SCAN", "program": "our DFT code", "energy_above_hull_meV_per_atom": 0, "magnetic_order": "none"}, "notes_on_the_results": {"notes": ["Within 1.5 eV of the Fermi level the density of states, per eV and atom and averaged over about 0.1 eV, is highest (0.56) at −0.95 eV. Within 1.5 eV of the Fermi level it is lowest (0.25) at +1.45 eV."]}, "run_times": {"this_property": ["Our DFT code, r²SCAN single point with density of states (14 atoms, 9×9×9 k-mesh, 17×17×17 k-mesh for the density of states): 2.7 min on 16 vCPUs (AMD EPYC)."]}}